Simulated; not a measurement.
{"formula": "KSb", "space_group": "P2_1/c", "property": "relaxed structure and ground state", "method": {"name": "r²SCAN+rVV10", "program": "dft", "spin_orbit_shift_from": {"band gap": "r²SCAN+rVV10+SOC", "formation energy": "r²SCAN+rVV10+SOC"}, "in_general": "The crystal is relaxed with density functional theory in a plane-wave PAW code, using r²SCAN+rVV10, with spin. That is r²SCAN, a meta-GGA functional, with the nonlocal rVV10 term for dispersion forces. DFT starts from a learned potential's guess (PET-MAD or PET-OMat) where that lies near the starting structure, and from the starting structure too where the guess goes far. A few collinear magnetic orders are tried wherever a moment survives, and the relaxation keeps the starting symmetry unless such an order lowers it. All this is at 0 K, for perfectly ordered crystals, without zero-point energy, spin–orbit coupling or a Hubbard U."}, "structure": {"cell": {"a": 7.149, "b": 6.932, "c": 13.352, "beta": 115.02}, "sites": [["K", "4e", 0.2205, 0.0992, 0.3313], ["K", "4e", 0.2403, 0.6675, 0.5325], ["Sb", "4e", 0.3175, 0.1677, 0.6217], ["Sb", "4e", 0.3207, 0.5995, 0.2869]], "relaxed_in": "r²SCAN+rVV10", "starting_structure": "a measured one from the Crystallography Open Database", "before_relaxation": {"space_group": "P2_1/c", "cell": {"a": 7.156, "b": 6.917, "c": 13.355, "beta": 115.17}, "sites": [["K", "4e", 0.2189, 0.101, 0.3318], ["K", "4e", 0.2395, 0.6668, 0.5317], ["Sb", "4e", 0.3191, 0.1662, 0.6231], ["Sb", "4e", 0.3222, 0.6009, 0.2865]]}}, "values": {"volume_Å3_per_atom": 37.47, "density_g_per_cm3": 3.56, "formation_energy_eV_per_atom": -0.568, "cohesive_energy_eV_per_atom": 2.43, "band_gap_eV": 0.94, "least_direct_gap_eV": 0.96, "formation_energy_with_spin_orbit_eV_per_atom": -0.57, "band_gap_with_spin_orbit_eV": 0.91, "magnetic_order": "none"}, "measured": ["Measured at an unlisted temperature: a = 7.156 Å, b = 6.917 Å, c = 13.355 Å and β = 115.17° (Zeitschrift für Kristallographie 155, 307, 1981; COD 8103558). The relaxed volume is 0.2% larger. In the measured cell, the relaxed fractional coordinates put every atom within 0.02 Å of its measured place."], "notes_on_the_results": {"notes": ["Relaxed KSb: space group P2_1/c, 16 atoms in the primitive cell, 37.47 Å³ per atom, 3.56 g/cm³", "Neighbours: K1 has 6 Sb at 3.51 to 3.67 Å and 2 K at 3.85 and 3.98 Å [1 more Sb at 4.20 Å]. K2 has 6 Sb at 3.56 to 3.81 Å and 3 K (1 at 3.85, 1 at 3.93 and 1 at 3.98 Å) [1 more Sb at 4.35 Å]. Sb1 has 2 Sb at 2.85 and 2.87 Å (109° apart) and 6 K at 3.54 to 3.81 Å [1 more K at 4.35 Å]. Sb2 has 2 Sb at 2.85 and 2.87 Å (114° apart) and 6 K at 3.51 to 3.64 Å [1 more K at 4.20 Å].", "Formation energy: −0.568 eV per atom, from bcc K (space group Im-3m) and rhombohedral Sb (space group R-3m).", "Magnetism: no moments survive from a start with parallel spins.", "Band gap (r²SCAN+rVV10): 0.94 eV, indirect, from a point near k = (0.12, 0, 0.25) to a point near k = (0.25, 0, −0.06). At their nearest, the two edges' k-points lie 0.15 Å⁻¹ apart. The least direct gap is 0.96 eV, at a point near k = (0.23, 0, −0.01). Here k is in the reciprocal axes of the conventional cell.", "Band gap in r²SCAN+rVV10, with spin–orbit coupling: 0.91 eV, against 0.94 eV without it. With it the least direct gap is 0.93 eV.", "In r²SCAN+rVV10 the coupling lowers the formation energy by 0.002 eV per atom, to −0.570."]}, "run_times": {"this_calculation": ["r²SCAN+rVV10 single point (16 atoms, 18 k-points, spin-polarised): 15 s on 16 vCPUs (AMD EPYC).", "r²SCAN+rVV10 single point (16 atoms, 24 k-points): 21 s on 4 vCPUs (Intel Xeon).", "r²SCAN+rVV10 relaxation, 2 runs (16 atoms): 10 s (18 k-points, 8 steps) and 11 s (72 k-points, 2 steps) on 16 vCPUs (AMD EPYC).", "r²SCAN+rVV10 single point with band energies, 3 runs (16 atoms, 48 k-points): from 9 s (bands at 33 k-points) to 16 s (bands at 91 k-points) on 16 vCPUs (AMD EPYC), summing to 35 s.", "r²SCAN+rVV10+SOC single point with band energies (16 atoms, 24 k-points, bands at 16 k-points): 18 s on 16 vCPUs (AMD EPYC).", "Together these used 25 vCPU-minutes."]}}